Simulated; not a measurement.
{"formula": "Nb2ZnIn", "space_group": "I4/mmm", "property": "electric field gradients and quadrupole couplings", "method": {"name": "r²SCAN", "program": "dft", "known_error": "In our tests on 74 crystals, 83 quadrupole couplings of various elements lay typically 10% from the measured ones, and within 25% four times in five, though small ones can be far off."}, "notes": ["The gradients are for atoms at rest. Vzz is the tensor's principal value of largest size. A coupling is the size of eQVzz/h, for the isotope's tabulated quadrupole moment Q (Stone, IAEA, INDC(NDS)-0833, 2021).", "Spin–orbit coupling is left out, which can move the gradients at and beside In. In our tests it moved some heavy elements' by next to nothing, and Bi's in Bi₂Se₃ by over half."], "caution": "Some of these results are doubtful; see the notes after them.", "values": {"sites": {"Nb": {"Vzz_1e21_V_per_m2": 5.43, "asymmetry": 0.0, "isotope": "93Nb", "quadrupole_coupling_size_MHz": 42.0, "highest_NQR_line_MHz": 7.0}, "Zn": {"Vzz_1e21_V_per_m2": -6.27, "asymmetry": 0.0, "isotope": "67Zn", "quadrupole_coupling_size_MHz": 18.5, "highest_NQR_line_MHz": 5.55}, "In": {"Vzz_1e21_V_per_m2": -15.0, "asymmetry": 0.0, "Vzz_axis": "along c", "isotope": "115In", "quadrupole_coupling_size_MHz": 280, "highest_NQR_line_MHz": 46.7}}}, "structure": {"cell": {"a": 3.999, "c": 8.843}, "sites": [["Nb", "4d", 0, 0.5, 0.25], ["Zn", "2a", 0, 0, 0], ["In", "2b", 0, 0, 0.5]], "relaxed_in": "r²SCAN", "starting_structure": "a calculated one from the Alexandria database"}, "ground_state": {"method": "r²SCAN", "program": "dft", "energy_above_hull_meV_per_atom": 48, "magnetic_order": "none"}, "notes_on_the_results": {"notes": ["By Löwdin's projections, In's p orbital along the axis of Vzz holds 1.01 electrons, and the two across it 0.88 each on average. These counts move charge from anions to cations, so they compare only between sites with like neighbours, and to about 0.03 electron. In our tests an imbalance of under 0.2 electron followed the gradient poorly.", "At Nb and Zn, a coarser mesh of k-points may change the gradient by up to a quarter, or by 0.04 × 10²¹ V/m² where it is small."]}, "run_times": {"this_property": ["r²SCAN single point with electric field gradients (4 atoms, 16,000 k-points): 20 s on 16 vCPUs (AMD EPYC).", "r²SCAN single point with electric field gradients (4 atoms, 5,400 k-points): 23 s on 4 vCPUs (AMD EPYC).", "r²SCAN single point (4 atoms, 3,200 k-points): 18 s on 4 vCPUs (AMD EPYC).", "Together these used 8.1 vCPU-minutes."]}}